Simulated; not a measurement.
{"formula": "Nb4MnSi", "space_group": "P4/mcc", "property": "relaxed structure and formation energy", "method": {"name": "r²SCAN", "program": "dft", "known_error": "On magnetic metals in our tests, it missed measured formation enthalpies by 0.08 eV per atom and volumes by 2% on average. Its competing phases and elements may have used any of our builds. Put on one zero, their energies agreed within 0.13 meV per atom in nine of ten, but about one magnetic run in fifty ended in another state."}, "notes": ["A learned potential took the relaxation's first steps, and DFT finished it. No distortion of lower symmetry was looked for, except any that an order of spins or orbitals brings, so the crystal may be unstable against one.", "The hull is built from a list of measured and predicted phases of these elements, in the same method. Most of those were relaxed by a learned potential and then loosely by DFT, which in a few left the potential's cell as it was.", "In our tests the cohesive energies of 22 transition metals missed by 0.4 eV per atom on average, and a compound carries its elements' errors in proportion.", "The states at the Fermi level are averaged over about 0.1 eV.", "The formation energy is relative to bcc Nb, antiferromagnetic δ-Mn (lower in r²SCAN than its usual form) and diamond Si.", "Our list of phases has no other structure of this formula, so none was compared.", "r²SCAN can give a metal moments that are too large, or that the real one lacks, and can choose the wrong order."], "structure": {"cell": {"a": 6.226, "c": 5.093}, "sites": [["Nb", "8m", 0.1562, 0.3386, 0], ["Mn", "2a", 0, 0, 0.25], ["Si", "2c", 0.5, 0.5, 0.25]], "relaxed_in": "r²SCAN", "before_relaxation": {"source": "a calculated one from the Alexandria database", "space_group": "P4/mcc", "cell": {"a": 6.235, "c": 5.096}, "sites": [["Nb", "8m", 0.1554, 0.3339, 0], ["Mn", "2a", 0, 0, 0.25], ["Si", "2c", 0.5, 0.5, 0.25]]}}, "values": {"formation_energy_eV_per_atom": -0.241, "energy_above_hull_meV_per_atom": 96, "cohesive_energy_eV_per_atom": 5.85, "band_gap_eV": 0.0, "states_at_fermi_level_per_eV_per_atom": 0.92, "unenhanced_sommerfeld_coefficient_mJ_per_K2_per_mol_of_atoms": 2.16, "density_g_per_cm3": 7.65, "volume_Å3_per_atom": 16.45, "magnetic_order": "antiferromagnetic", "kind_of_order_is_decided_in_this_method": true, "net_moment_μB_per_formula_unit": 0.0, "dimensions_of_bonding": 3, "is_polar": false, "nearest_neighbours_Å": {"Mn–Mn": 2.55, "Si–Si": 2.55, "Nb–Mn": 2.65}, "neighbours": {"Nb": "2 Mn at 2.65 Å, 2 Si at 2.69 Å and 11 Nb at 2.80 to 3.34 Å", "Mn": "2 Mn at 2.55 Å and 8 Nb at 2.65 Å", "Si": "2 Si at 2.55 Å and 8 Nb at 2.69 Å"}, "lowest_mixture_of_other_formulas": [{"formula": "Nb5Si3", "space_group": "I4/mcm", "share_of_atoms": 0.444, "formation_energy_eV_per_atom": -0.738, "structure_is_from": "the Materials Project"}, {"formula": "Nb", "share_of_atoms": 0.306}, {"formula": "NbMn2", "space_group": "Ama2", "share_of_atoms": 0.25, "formation_energy_eV_per_atom": -0.037}], "energy_above_that_mixture_meV_per_atom": 96}, "notes_on_the_results": {"notes": ["The relaxed crystal is itself among the listed phases, one built by analogy."]}, "run_times": {"relaxation_and_ground_state": ["The learned potential PET-OMat, first guess at the structure, which DFT may not use (12 atoms): 8 s on 4 vCPUs (AMD EPYC).", "r²SCAN single point, 8 runs (12 atoms): from 18 s (250 k-points, light settings) to 41 s (250 k-points, spin-polarised, light settings) on 4 vCPUs (Intel Xeon), summing to 3.5 min.", "r²SCAN single point, 12 runs (spin-polarised): from 14 s (24 atoms, 90 k-points, light settings) to 53 s (24 atoms, 128 k-points, light settings) on 16 vCPUs (Intel Xeon), summing to 5.3 min.", "r²SCAN relaxation, 3 runs (spin-polarised): from 26 s (12 atoms, 180 k-points, 7 steps) to 1.8 min (24 atoms, 96 k-points, 7 steps) on 16 vCPUs (Intel Xeon), summing to 2.9 min.", "r²SCAN single point with band energies (24 atoms, 250 k-points, bands at 69 k-points, spin-polarised): 72 s on 16 vCPUs (Intel Xeon).", "Together these used 2.7 vCPU-hours."]}}